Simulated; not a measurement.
{"formula": "Ba2Sr3Mg2", "space_group": "Cmmm", "property": "orbital make-up of the electronic states", "method": {"name": "r²SCAN, with Löwdin's projections of the states", "program": "our DFT code", "known_error": "In our tests on 61 crystals, our DFT code and VASP agreed within 0.05 eV on a centre and 1 point on a share nine times in ten, but another choice of orbitals often changes a share by 10 to 60% of itself, and typically moves a centre by 0.1 eV, or by 0.3 for an early metal's d and 0.7 for a metal's p."}, "notes": ["Our DFT code projects the states on free atoms' orbitals, made orthogonal by Löwdin's method, and our own script averages over energy, so counts and shares are approximate.", "A shell's centre is the mean energy of the middle 80% of its filled states, over all its element's atoms, and its marks are the means around their 10% and 90% points. Its count includes its share of the bonds, so a formally empty shell has one too.", "Energies are from the Fermi level, and states are counted down to −17 eV. A shell may have gaps between its marks, so its centre is a mean and needn't be a level. Weight in a distant band can pull a mark far out, and the centre too.", "Densities of states are of both spins, and are converged to about 5%, except beside narrow peaks and in dips. Those at the Fermi level are averaged over about 0.1 eV, so beside a steep edge they take in its tail.", "The rest of the states lies in shells that aren't named, such as most elements' outer s, or in no orbital, as between the atoms. Most metals' empty p shells aren't projected on, so their neighbours' counts and shares take in part of that weight.", "The empty d shells of Ba and Sr are projected on for the shares, and not for the counts.", "The d shells of Ba and Sr are wide enough to take in part of the neighbours' states, so their weight at the Fermi level can be too high.", "These states are calculated without spin–orbit coupling, which would split Ba 5p."], "structure": {"cell": {"a": 4.316, "b": 37.488, "c": 4.226}, "sites": [["Ba", "4i", 0, 0.1968, 0], ["Sr", "2c", 0.5, 0, 0.5], ["Sr", "4i", 0, 0.0835, 0], ["Mg", "4j", 0, 0.3634, 0.5]], "relaxed_in": "r²SCAN", "starting_structure": "a calculated one from the Alexandria database"}, "values": {"filled_shells": {"Ba 5p": {"electrons_per_atom": 6.0, "centre_eV": -14.64, "lower_mark_eV": -14.8, "upper_mark_eV": -14.5}}, "states_at_the_fermi_level_per_eV_per_atom": 0.69, "mean_states_per_eV_per_atom_in_ranges_from_the_fermi_level": {"−1.5 to 0 eV": 0.79, "−0.3 to 0 eV": 1.06, "0 to 0.3 eV": 0.96, "0 to 1.5 eV": 1.12}, "shares_at_the_fermi_level_percent": {"Sr 4d": 43, "Ba 5d": 33, "the rest": 24}, "states_at_the_fermi_level_per_eV_per_atom_of_its_element": {"Ba 5d": 0.79, "Sr 4d": 0.7}}, "ground_state": {"method": "r²SCAN", "program": "our DFT code", "energy_above_hull_meV_per_atom": null, "magnetic_order": "antiferromagnetic"}, "notes_on_the_results": {"notes": ["Within 1.5 eV of the Fermi level the density of states, per eV and atom and averaged over about 0.1 eV, is highest (1.67) at the upper end of that range. Within 1.5 eV of the Fermi level it is lowest (0.39) at the lower end of that range.", "The remaining notes are on the crystal's structure and ground state.", "The spin density's absolute value adds up to 1.88 μB per formula unit, and the moments within atomic spheres, without their signs, to 0.10. Before it's relaxed, this state lies 8.9 meV per atom below the one without spin. DFT often gives a metal weak moments that the real one lacks, so this one's may not be real.", "The energy above the hull has no value, since the competing phases weren't searched for spins that no one atom holds, which could lower them too."]}, "run_times": {"this_property": ["Our DFT code, r²SCAN single point with density of states, 4 runs (7 atoms, 576 k-points, 3,600-point k-mesh for the density of states, spin-polarised): 10 to 32 min each on 16 vCPUs (Intel Xeon), summing to 72 min.", "Of these, the runs added for the analysis of the shells (methods run: r²SCAN) used 11 vCPU-hours.", "Of these, the runs added for the analysis of the Fermi level (methods run: r²SCAN) used 7.6 vCPU-hours.", "A calculation may also rest on runs that weren't added for it."]}}